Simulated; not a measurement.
{"material": "amorphous Ge₂₅Sb₂₁Se₅₄", "family": "infrared chalcogenide glasses", "design": {"base": "Se", "second": "Sb", "second_percent": 21, "third": "Ge", "third_percent": 25, "fourth": null, "fourth_percent": 0}, "nominal_atomic_percent": {"Ge": 25.0, "Sb": 21.0, "Se": 54.0}, "method": "A learned potential (a NEP) cooled 6 melts of about 100 atoms (starting temperature 1200 K) at 0.7 K/ps, under 0.3 GPa, and another, PET-MAD, annealed them. r²SCAN+rVV10 then relaxed each glass's atoms and volume at 0 K. The melts were cooled under a load, which was chosen to bring six trial glasses near their measured densities. So fast a quench leaves more disorder than a real glass has, and the composition may really crystallise or unmix. VASP then calculated the cells in r²SCAN+rVV10 at one k-point, without spin. A cell counts as relaxed if no force is over 0.15 eV/Å. A learned potential proposes how the ions follow a strain or a field, and directions in which it slides are pinned. That can leave one cell's modulus a fifth too high. The moduli are Voigt's averages, an upper bound. Neighbours are counted within 0.4 Å of the sum of their covalent radii but not across four-membered rings, and their means are over the atoms. The mean bond length averages each kind of bond's median. The formation energy is from the elements' crystals and molecules, whose runs had their own cutoff and k-meshes, with no correction. The electrons' responses are plain r²SCAN's. The spectrum is of independent electrons on a finer mesh, with the empty bands raised by HSE06's shift. Tauc's line is fitted where α is 100,000 to 400,000 per cm. The index is at 1550 nm, from that spectrum alone. The index leaves out the defects' absorption, below the Tauc gap or under 0.25 eV in r²SCAN. A nearly gapless cell's index can be a fifth from the others'.", "check_against_measurements": {"summary": "Against measurements on chalcogenide films and glasses, this method's mean error, and its root-mean-square error in a change, were: density 3% low and 4% (32 cases, and 1 with no value); Young's modulus 14% low and 20% (32 cases); index 7% high and 11% (18 cases); dielectric constant κ 4% high and 24% (8 cases, and 2 with no value); Tauc gap 22% low and 29% (27 cases). Over amorphous materials of all sorts, they were 1% high and 2% for 50 bond lengths, and 1% high and 13% for 53 coordination numbers. Between like materials the Tauc gap did no better than predicting no change. There were too few cases to judge dielectric constant κ. No formation energy or thermal conductivity was compared.", "properties": {"density": {"bar": "met", "least_change_taken_as_resolved": "10%"}, "Young's modulus": {"bar": "missed, with an error in a change of 20%, against a bar of 13% and 44% for predicting no change", "least_change_taken_as_resolved": "22%"}, "refractive index": {"bar": "missed, with an error in a change of 11%, against a bar of 3.5% and 22% for predicting no change", "least_change_taken_as_resolved": "13%"}, "mean bond length": {"bar": "missed, with an error in a change of 2.7% among films, against a bar of 2% and 22% for predicting no change", "least_change_taken_as_resolved": "4%"}, "mean coordination number": {"bar": "missed, with an error in a change of 13% (15% among films), against a bar of 10% and 69% for predicting no change", "least_change_taken_as_resolved": "17%"}}, "failed": {"Tauc gap, between like materials": "an error in a change of 29%, against a bar of 9% and 24% for predicting no change"}}, "remarks": ["Tauc's line is fitted to the cells' mean r²SCAN spectrum of independent electrons, raised by that much, where α is 100,000 to 400,000 cm⁻¹."], "density_g_per_cm3": {"mean": 4.948, "standard_error": 0.038, "cells": 6}, "youngs_modulus_gpa": {"mean": 22.639, "standard_error": 1.404, "cells": 6}, "refractive_index": {"mean": 3.394, "standard_error": 0.089, "cells": 4}, "static_dielectric_constant": {"mean": 21.35, "standard_error": 1.917, "cells": 4}, "tauc_gap_ev": {"mean": 1.066, "standard_error": 0.052, "cells": 4}, "mean_coordination": {"mean": 2.777, "standard_error": 0.015, "cells": 6}, "mean_bond_length_angstrom": {"mean": 2.542, "standard_error": 0.006, "cells": 6}, "formation_energy_ev_per_atom": {"mean": -0.148, "standard_error": 0.003, "cells": 6}, "reuss_lower_bound_on_youngs_modulus_gpa": 20.14, "neighbours": {"Ge": {"Ge": {"number": 0.48, "median_distance_angstrom": 2.513}, "Sb": {"number": 0.22, "median_distance_angstrom": 2.716}, "Se": {"number": 2.907, "median_distance_angstrom": 2.426}}, "Sb": {"Ge": {"number": 0.262, "median_distance_angstrom": 2.716}, "Sb": {"number": 0.619, "median_distance_angstrom": 2.926}, "Se": {"number": 2.294, "median_distance_angstrom": 2.65}}, "Se": {"Ge": {"number": 1.346, "median_distance_angstrom": 2.426}, "Sb": {"number": 0.892, "median_distance_angstrom": 2.65}}}, "spectrum": {"note": "Near and below the gap it includes the defect states that so fast a quench leaves.", "photon_energy_ev": [0.1, 0.6, 1.1, 1.6, 2.1, 2.6, 3.1, 3.6, 4.1], "epsilon_2": [0.0, 0.003, 1.29, 3.572, 6.738, 9.303, 11.346, 12.318, 12.164]}, "notes_on_the_results": {"remarks": ["HSE06's highest filled and lowest empty levels at Γ, which may be a defect's, lie 1.30, 1.19, 0.92, 0.87 eV apart in the cells. It puts the six levels on each side of the gap 0.37 eV further apart, on average, than r²SCAN does.", "The cells' own indices are 3.404, 3.186, 3.614, 3.356, and those cells' mean density is 4.966 g/cm³."]}, "run_times": ["melt and quench on a learned NEP in LAMMPS, and an anneal on PET-MAD-S 1.6, 6 runs (96 to 104 atoms): 1,129 to 1,250 s each on 4 vCPUs (AMD EPYC).", "r²SCAN+rVV10 relaxation in VASP, 6 runs (96 to 104 atoms): 966 to 2,566 s each on 16 vCPUs (AMD EPYC, Intel Xeon).", "r²SCAN response to a field in VASP, 4 runs (96 to 104 atoms): 1,918 to 2,764 s each on 16 vCPUs (AMD EPYC, Intel Xeon).", "r²SCAN+rVV10 force constants in VASP, 4 runs (96 to 104 atoms): 573 to 796 s each on 16 vCPUs (AMD EPYC).", "r²SCAN+rVV10 elastic constants in VASP, 6 runs (96 to 104 atoms): 739 to 1,264 s each on 16 vCPUs (AMD EPYC, Intel Xeon).", "HSE06 levels in VASP, 4 runs (96 to 104 atoms): 164 to 186 s each on 16 vCPUs (AMD EPYC).", "r²SCAN optical spectrum in VASP, 4 runs (96 to 104 atoms): 365 to 887 s each on 16 vCPUs (AMD EPYC, Intel Xeon)."]}